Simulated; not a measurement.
{"formula": "La6FeAu2", "space_group": "P2_1/c", "property": "plasma frequency and Fermi velocity", "method": {"name": "r²SCAN", "program": "The DFT code and BoltzTraP2 26.3.1", "known_error": "In our tests on 28 metals, its plasma frequencies missed the measured ones by 13% in the median and were mostly too high, most of all in the magnets Fe and FeSn, at 1.7 and 2.6 times the measured."}, "notes": ["BoltzTraP2 interpolated the bands from 5670 irreducible k-points. The sums over the Fermi surface are at 300 K, without spin–orbit coupling. The plasma frequency is Drude's, unscreened. All electrons are taken to have one mean free path λ, which isn't calculated. Correlations that make electrons heavier are left out.", "The remaining notes are on the crystal's structure and ground state.", "r²SCAN puts the magnetic metals Cr, Fe and Co too low in energy beside many of their compounds, so one that has been made can seem unstable, most of all where that element is among its competing phases."], "structure": {"cell": {"a": 7.111, "b": 7.515, "c": 12.356, "beta": 121.66}, "sites": [["La", "4e", 0.1239, 0.028, 0.2491], ["La", "4e", 0.2489, 0.6977, 0.0649], ["La", "4e", 0.3459, 0.1884, 0.0531], ["Fe", "2a", 0, 0, 0], ["Au", "4e", 0.3092, 0.0911, 0.7661]], "relaxed_in": "r²SCAN", "starting_structure": "a calculated one from the Alexandria database"}, "values": {"plasma_frequency_eV": 1.76, "rms_fermi_velocity_1e5_m_per_s": 1.92, "resistivity_times_mean_free_path_1e-16_ohm_m2": 33.1, "lowest_plasma_frequency_eV": 1.71, "highest_plasma_frequency_eV": 1.79, "resistivity_times_mean_free_path_along_best_axis_1e-16_ohm_m2": 31.5, "resistivity_times_mean_free_path_along_worst_axis_1e-16_ohm_m2": 36.5}, "ground_state": {"method": "r²SCAN", "program": "dft", "energy_above_hull_meV_per_atom": 100, "magnetic_order": "none"}, "notes_on_the_results": {"notes": ["The plasma frequency is 1.79 eV normal to the ab plane, 1.78 along b and 1.71 along a, with a root mean square of 1.76. On their own k-mesh, these sums have 1.00 states per eV and atom at the Fermi level.", "The resistivity times λ is 31.5 × 10⁻¹⁶ Ω m² normal to the ab plane, 31.7 along b and 36.5 along a, with a harmonic mean of 33.1."]}, "run_times": {"this_property": ["r²SCAN single point with band energies, 16 runs (18 atoms, 90 k-points): from 22 s (bands at 44 k-points) to 7.6 min (bands at 1,134 k-points) on 16 vCPUs, summing to 37 min.", "BoltzTraP2, band interpolation and Boltzmann transport, 5 runs (18 atoms, 12 bands): from 4 s (44 irreducible k-points) to 32 s (2,042 irreducible k-points) on 4 vCPUs (AMD EPYC), summing to 52 s.", "BoltzTraP2, band interpolation and Boltzmann transport (18 atoms, 12 bands, 5,670 irreducible k-points): 2.0 min on 32 vCPUs (AMD EPYC).", "Together these used 11 vCPU-hours."]}}